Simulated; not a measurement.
{"formula": "RbI", "space_group": "Fm-3m", "property": "an insulator's onset of absorption, refractive index and limiting solar efficiency", "method": {"name": "an absorption spectrum, starting from the crystal as relaxed in r²SCAN+rVV10", "program": "dft", "settings": {"gap": "own", "wavelength": 589, "thickness": 500}, "run_in": "r²SCAN+rVV10", "by_quantity": ["optical gap: r²SCAN+rVV10 with independent particles and r²SCAN+rVV10's gap, where absorption reaches 1 per μm", "birefringence: r²SCAN+rVV10 with independent particles and r²SCAN+rVV10's gap, at 589 nm; in size", "birefringence: r²SCAN+rVV10 with independent particles and r²SCAN+rVV10's gap, at long wavelengths; in size", "electronic permittivity: r²SCAN+rVV10 with independent particles and r²SCAN+rVV10's gap", "refractive index: r²SCAN+rVV10 with independent particles and r²SCAN+rVV10's gap, at 589 nm", "refractive index: r²SCAN+rVV10 with independent particles and r²SCAN+rVV10's gap, at long wavelengths"], "in_general": "Direct transitions are summed as independent particles, usually on r²SCAN's bands, and all are moved by one shift, to the chosen method's least direct gap. Excitons, local fields, phonons and spin–orbit coupling are left out. Abbe numbers are typically a quarter too high, and absorption near the edge is often only half the measured. The DFT code gives the shifted dielectric function and the gap's transitions, from few k-points, since it interpolates by k·p theory. Our own scripts work out the absorption, indices, Kane energy and a film's limiting efficiency under NREL's ASTM G173 spectrum."}, "values": {"photon_energy_at_which_absorption_reaches_1_per_μm_in_eV": 4.45, "height_of_the_onset_of_absorption_above_the_band_gap_in_eV": 0.02, "Kane_energy_of_the_transition_across_the_least_direct_gap_in_eV": 7.89, "spread_of_the_onset_of_absorption_between_polarisations_in_eV": 0, "absorption_coefficient_at_589_nm_in_per_μm": 0, "limiting_solar_efficiency_of_a_film_500_nm_thick_in_%": 0, "refractive_index_at_589_nm": 1.77, "refractive_index_at_589_nm_if_that_lies_below_the_direct_gap": 1.77, "long-wave_refractive_index_by_independent_particles": 1.73, "electronic_permittivity_by_independent_particles": 2.99, "birefringence_at_589_nm": 0, "birefringence_at_589_nm_if_that_lies_below_the_direct_gap": 0, "long-wave_birefringence_by_independent_particles": 0, "Abbe_number": 23.1}, "structure": {"cell": {"a": 7.303}, "sites": [["Rb", "4a", 0, 0, 0], ["I", "4b", 0.5, 0.5, 0.5]], "relaxed_in": "r²SCAN+rVV10", "starting_structure": "a measured one from the Crystallography Open Database"}, "notes_on_the_results": {"notes": ["Optical spectrum by independent particles, in the DFT code with r²SCAN+rVV10, without excitons, local fields, phonons or spin–orbit coupling. The least direct gap is the same as in r²SCAN+rVV10, 4.43 eV. That is also its band gap.", "The transition across r²SCAN+rVV10's least direct gap, at Γ, is allowed: its Kane energy 2|p|²/m is 7.89 eV, as a mean over polarisations. That is summed over the 3 transitions within about 0.03 eV of the lowest.", "Averaged over polarisations, absorption reaches 1 per μm (10⁴ cm⁻¹) at 4.45 eV, which is 0.02 eV above the band gap of 4.43 eV, and 10 per μm at 5.34 eV. At 589 nm (2.10 eV) there is none.", "Up to 11 eV, the mean ε₂ has peaks of 5.3 at 6.5 eV, 5.4 at 8.3 eV and 3.6 at 9.2 eV.", "With the ions held, the mean permittivity is 2.99 in the static limit, for a long-wave index of 1.73. At 589 nm the refractive index is 1.77. The index rises by 0.0335 from 656 to 486 nm, for an Abbe number of 23.1.", "So wide a gap takes little sunlight: a film 500 nm thick would have a limiting efficiency of 0.0%."]}, "run_times": {"this_calculation": ["r²SCAN+rVV10 single point with independent-particle optics, 2 runs (2 atoms, 6×6×6 k-mesh): 10 s (1 k-point for the optics, 8 empty bands) and 20 s (17 empty bands) on 4 vCPUs (Intel Xeon)."]}}